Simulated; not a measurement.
{"formula": "Mg5Pd2Sn2", "space_group": "Cmce", "property": "orbital make-up of the electronic states", "method": {"name": "r²SCAN, with Löwdin's projections of the states", "program": "our DFT code", "known_error": "In our tests on 61 crystals, our DFT code and VASP agreed within 0.05 eV on a centre and 1 point on a share nine times in ten, but another choice of orbitals often changes a share by 10 to 60% of itself, and typically moves a centre by 0.1 eV, or by 0.3 for an early metal's d and 0.7 for a metal's p."}, "notes": ["Our DFT code projects the states on free atoms' orbitals, made orthogonal by Löwdin's method, and our own script averages over energy, so counts and shares are approximate.", "A shell's centre is the mean energy of the middle 80% of its filled states, over all its element's atoms, and its marks are the means around their 10% and 90% points. Its count includes its share of the bonds, so a formally empty shell has one too.", "Energies are from the Fermi level, and states are counted down to −12 eV, or −17 for Sn 5s and Sn 5p. A shell may have gaps between its marks, so its centre is a mean and needn't be a level. Weight in a distant band can pull a mark far out, and the centre too.", "Densities of states are of both spins, and are converged to about 5%, except beside narrow peaks and in dips. Those at the Fermi level are averaged over about 0.1 eV, so beside a steep edge they take in its tail.", "These states are calculated without spin–orbit coupling, which would split Sn 5p."], "caution": "Some of these results are doubtful; see the notes after them.", "values": {"filled_shells": {"Pd 4d": {"electrons_per_atom": 9.7, "centre_eV": -3.56, "lower_mark_eV": -4.6, "upper_mark_eV": -2.4}, "Sn 5s": {"electrons_per_atom": 1.7, "centre_eV": -7.0, "lower_mark_eV": -9.4, "upper_mark_eV": -2.6}, "Sn 5p": {"electrons_per_atom": 3.3, "centre_eV": -2.57, "lower_mark_eV": -6.2, "upper_mark_eV": -0.6}}, "states_at_the_fermi_level_per_eV_per_atom": 0.41, "mean_states_per_eV_per_atom_in_ranges_from_the_fermi_level": {"−1.5 to 0 eV": 0.34, "−0.3 to 0 eV": 0.34, "0 to 0.3 eV": 0.34, "0 to 1.5 eV": 0.37}, "shares_at_the_fermi_level_percent": {"Sn 5p": 28, "Pd 4d": 10, "Sn 5s": 4, "the rest": 58}, "states_at_the_fermi_level_per_eV_per_atom_of_its_element": {"Pd 4d": 0.18, "Sn 5s": 0.072, "Sn 5p": 0.51}}, "structure": {"cell": {"a": 17.473, "b": 6.436, "c": 6.676}, "sites": [["Mg", "4a", 0, 0, 0], ["Mg", "16g", 0.1162, 0.1683, 0.3319], ["Pd", "8f", 0, 0.1356, 0.6429], ["Sn", "8d", 0.2336, 0, 0]], "relaxed_in": "r²SCAN", "starting_structure": "a calculated one from the Alexandria database"}, "ground_state": {"method": "r²SCAN", "program": "our DFT code", "energy_above_hull_meV_per_atom": 126, "magnetic_order": "none"}, "notes_on_the_results": {"notes": ["Within 1.5 eV of the Fermi level the density of states, per eV and atom and averaged over about 0.1 eV, is highest (0.41) at +1.30 eV. Within 1.5 eV of the Fermi level it is lowest (0.28) at −0.85 eV.", "The rest of the states lies in shells that aren't named, such as most elements' outer s, or in no orbital, as between the atoms. At the Fermi level it is so large that the named shells are a poor description. Most metals' empty p shells aren't projected on, so their neighbours' counts and shares take in part of that weight."]}, "run_times": {"this_property": ["Our DFT code, r²SCAN single point with density of states (18 atoms, 6×6×6 k-mesh, 1,210-point k-mesh for the density of states): 37 s on 16 vCPUs (AMD EPYC)."]}}